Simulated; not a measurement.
{"series": "Core levels of the products of the adsorption of AlMe2(OiPr) on the Cl-ended (100) faces of Si and Ge", "what_changes": "the share of Ge", "about": "These values are gathered from the members' own records, and the series may have further members that aren't given here. A pair of members is compared in the methods that have both. The methods disagree on it if two put it in opposite orders, each by more than any stated margin, and it's otherwise too close to tell if one is within that margin. Signs are counted likewise. A percentage is null where the mean size is within the margin. Agreement between methods doesn't show that they're right.", "quantities": [{"quantity": "Al 2p3/2 binding energy from the clean face's vacuum level, in eV", "methods_and_checks": ["Plane-wave PAW DFT in VASP 6.6.1, as the difference of total energies with and without a core hole, corrected on a surface for the hole's periodic images. Each functional takes the same structure, which r²SCAN+rVV10 in our DFT code relaxed, mostly from a learned potential's proposal. Each element's binding energies are tied to one measured line, so the functionals' agreement on their size shows little, and it's their changes between members that test them. The runs have a frozen core, and on our test molecules r²SCAN's 2p shifts of Al, Si, P and S were on average 6 to 7% larger than all-electron PySCF's, by up to 0.6 eV, and some metals' were off by as large a share or more. A small shift whose initial- and final-state parts nearly cancel can be off by a larger one. A member with unlike atoms of an element gives the sort that its note names. Unless the quantity names an element, that atom can be of another element from one member to the next, as the one that binds comes first. Outside metals each face has its own zero, its vacuum level, so a change of binding energy between faces includes that of their potentials, and spectra wouldn't show it as it stands. Members can differ in their site and coverage, and their own records have the known errors."], "members": [{"member": "Si(100)-(2×1), with one Cl on each dimer atom", "note": "2p3/2 of Al in C4H10AlO, bonded to O and C, and to Cl of the surface; its sort is unchecked against measurements", "r²SCAN": 79.58, "HSE06": 79.6, "PBEsol": 79.4}, {"member": "Si₀.₅Ge₀.₅(100)-(2×1), with one Cl on each dimer atom", "note": "2p3/2 of Al in C4H10AlO, bonded to O and C, and to Cl of the surface; its sort is unchecked against measurements", "r²SCAN": 79.65, "HSE06": 79.67, "PBEsol": 79.46}], "agreement": {"margin": 0.1, "all methods": {"on_each_member's_sign": {"agree": 2, "disagree": 0}, "on_each_pair's_order": {"agree": 0, "disagree": 0, "too_close_to_tell": 1}}, "HSE06 against r²SCAN": {"on_each_member's_sign": {"agree": 2, "disagree": 0}, "on_each_pair's_order": {"agree": 0, "disagree": 0, "too_close_to_tell": 1}, "mean_difference": 0.02, "mean_absolute_difference_as_percent_of_the_mean_size": 0.0, "mean_absolute_difference_in_changes_between_members_as_percent_of_their_mean_size": null}, "PBEsol against r²SCAN": {"on_each_member's_sign": {"agree": 2, "disagree": 0}, "on_each_pair's_order": {"agree": 0, "disagree": 0, "too_close_to_tell": 1}, "mean_difference": -0.185, "mean_absolute_difference_as_percent_of_the_mean_size": 0.2, "mean_absolute_difference_in_changes_between_members_as_percent_of_their_mean_size": null}}}, {"quantity": "shift from free AlMe2(OiPr)'s Al bonded to O and 2 C, in eV", "methods_and_checks": ["Plane-wave PAW DFT in VASP 6.6.1, as the difference of total energies with and without a core hole, corrected on a surface for the hole's periodic images. Each functional takes the same structure, which r²SCAN+rVV10 in our DFT code relaxed, mostly from a learned potential's proposal. Each element's binding energies are tied to one measured line, so the functionals' agreement on their size shows little, and it's their changes between members that test them. The runs have a frozen core, and on our test molecules r²SCAN's 2p shifts of Al, Si, P and S were on average 6 to 7% larger than all-electron PySCF's, by up to 0.6 eV, and some metals' were off by as large a share or more. A small shift whose initial- and final-state parts nearly cancel can be off by a larger one. A member with unlike atoms of an element gives the sort that its note names. Unless the quantity names an element, that atom can be of another element from one member to the next, as the one that binds comes first. Outside metals each face has its own zero, its vacuum level, so a change of binding energy between faces includes that of their potentials, and spectra wouldn't show it as it stands. Members can differ in their site and coverage, and their own records have the known errors."], "members": [{"member": "Si(100)-(2×1), with one Cl on each dimer atom", "note": "2p3/2 of Al in C4H10AlO, bonded to O and C, and to Cl of the surface; counted from free AlMe2(OiPr)'s Al bonded to O and 2 C; its sort is unchecked against measurements", "r²SCAN": 0.14, "HSE06": 0.17, "PBEsol": 0.03}, {"member": "Si₀.₅Ge₀.₅(100)-(2×1), with one Cl on each dimer atom", "note": "2p3/2 of Al in C4H10AlO, bonded to O and C, and to Cl of the surface; counted from free AlMe2(OiPr)'s Al bonded to O and 2 C; its sort is unchecked against measurements", "r²SCAN": 0.21, "HSE06": 0.24, "PBEsol": 0.09}], "agreement": {"margin": 0.1, "all methods": {"on_each_member's_sign": {"agree": 0, "disagree": 0, "too_close_to_tell": 2}, "on_each_pair's_order": {"agree": 0, "disagree": 0, "too_close_to_tell": 1}}, "HSE06 against r²SCAN": {"on_each_member's_sign": {"agree": 2, "disagree": 0}, "on_each_pair's_order": {"agree": 0, "disagree": 0, "too_close_to_tell": 1}, "mean_difference": 0.03, "mean_absolute_difference_as_percent_of_the_mean_size": 17.1, "mean_absolute_difference_in_changes_between_members_as_percent_of_their_mean_size": null}, "PBEsol against r²SCAN": {"on_each_member's_sign": {"agree": 0, "disagree": 0, "too_close_to_tell": 2}, "on_each_pair's_order": {"agree": 0, "disagree": 0, "too_close_to_tell": 1}, "mean_difference": -0.115, "mean_absolute_difference_as_percent_of_the_mean_size": 65.7, "mean_absolute_difference_in_changes_between_members_as_percent_of_their_mean_size": null}}}, {"quantity": "C 1s binding energy from the clean face's vacuum level, in eV", "methods_and_checks": ["Plane-wave PAW DFT in VASP 6.6.1, as the difference of total energies with and without a core hole, corrected on a surface for the hole's periodic images. Each functional takes the same structure, which r²SCAN+rVV10 in our DFT code relaxed, mostly from a learned potential's proposal. Each element's binding energies are tied to one measured line, so the functionals' agreement on their size shows little, and it's their changes between members that test them. The runs have a frozen core, and on our test molecules r²SCAN's 2p shifts of Al, Si, P and S were on average 6 to 7% larger than all-electron PySCF's, by up to 0.6 eV, and some metals' were off by as large a share or more. A small shift whose initial- and final-state parts nearly cancel can be off by a larger one. A member with unlike atoms of an element gives the sort that its note names. Unless the quantity names an element, that atom can be of another element from one member to the next, as the one that binds comes first. Outside metals each face has its own zero, its vacuum level, so a change of binding energy between faces includes that of their potentials, and spectra wouldn't show it as it stands. Members can differ in their site and coverage, and their own records have the known errors."], "members": [{"member": "Si(100)-(2×1), with one Cl on each dimer atom", "note": "1s of C in CH3, bonded to 3 H, and to Si of the surface; its sort is unchecked against measurements", "r²SCAN": 289.33, "HSE06": 289.39, "PBEsol": 289.29}, {"member": "Si₀.₅Ge₀.₅(100)-(2×1), with one Cl on each dimer atom", "note": "1s of C in CH3, bonded to 3 H, and to Ge of the surface; its sort is unchecked against measurements", "r²SCAN": 289.51, "HSE06": 289.56, "PBEsol": 289.46}], "agreement": {"margin": 0.1, "all methods": {"on_each_member's_sign": {"agree": 2, "disagree": 0}, "on_each_pair's_order": {"agree": 1, "disagree": 0}}, "HSE06 against r²SCAN": {"on_each_member's_sign": {"agree": 2, "disagree": 0}, "on_each_pair's_order": {"agree": 1, "disagree": 0}, "mean_difference": 0.055, "mean_absolute_difference_as_percent_of_the_mean_size": 0.0, "mean_absolute_difference_in_changes_between_members_as_percent_of_their_mean_size": 5.6}, "PBEsol against r²SCAN": {"on_each_member's_sign": {"agree": 2, "disagree": 0}, "on_each_pair's_order": {"agree": 1, "disagree": 0}, "mean_difference": -0.045, "mean_absolute_difference_as_percent_of_the_mean_size": 0.0, "mean_absolute_difference_in_changes_between_members_as_percent_of_their_mean_size": 5.6}}}, {"quantity": "shift from free AlMe2(OiPr)'s C bonded to 3 H and Al, in eV", "methods_and_checks": ["Plane-wave PAW DFT in VASP 6.6.1, as the difference of total energies with and without a core hole, corrected on a surface for the hole's periodic images. Each functional takes the same structure, which r²SCAN+rVV10 in our DFT code relaxed, mostly from a learned potential's proposal. Each element's binding energies are tied to one measured line, so the functionals' agreement on their size shows little, and it's their changes between members that test them. The runs have a frozen core, and on our test molecules r²SCAN's 2p shifts of Al, Si, P and S were on average 6 to 7% larger than all-electron PySCF's, by up to 0.6 eV, and some metals' were off by as large a share or more. A small shift whose initial- and final-state parts nearly cancel can be off by a larger one. A member with unlike atoms of an element gives the sort that its note names. Unless the quantity names an element, that atom can be of another element from one member to the next, as the one that binds comes first. Outside metals each face has its own zero, its vacuum level, so a change of binding energy between faces includes that of their potentials, and spectra wouldn't show it as it stands. Members can differ in their site and coverage, and their own records have the known errors."], "members": [{"member": "Si(100)-(2×1), with one Cl on each dimer atom", "note": "1s of C in CH3, bonded to 3 H, and to Si of the surface; counted from free AlMe2(OiPr)'s C bonded to 3 H and Al; its sort is unchecked against measurements", "r²SCAN": -0.25, "HSE06": -0.23, "PBEsol": -0.39}, {"member": "Si₀.₅Ge₀.₅(100)-(2×1), with one Cl on each dimer atom", "note": "1s of C in CH3, bonded to 3 H, and to Ge of the surface; counted from free AlMe2(OiPr)'s C bonded to 3 H and Al; its sort is unchecked against measurements", "r²SCAN": -0.07, "HSE06": -0.05, "PBEsol": -0.21}], "agreement": {"margin": 0.1, "all methods": {"on_each_member's_sign": {"agree": 1, "disagree": 0, "too_close_to_tell": 1}, "on_each_pair's_order": {"agree": 1, "disagree": 0}}, "HSE06 against r²SCAN": {"on_each_member's_sign": {"agree": 1, "disagree": 0, "too_close_to_tell": 1}, "on_each_pair's_order": {"agree": 1, "disagree": 0}, "mean_difference": 0.02, "mean_absolute_difference_as_percent_of_the_mean_size": 12.5, "mean_absolute_difference_in_changes_between_members_as_percent_of_their_mean_size": 0.0}, "PBEsol against r²SCAN": {"on_each_member's_sign": {"agree": 1, "disagree": 0, "too_close_to_tell": 1}, "on_each_pair's_order": {"agree": 1, "disagree": 0}, "mean_difference": -0.14, "mean_absolute_difference_as_percent_of_the_mean_size": 87.5, "mean_absolute_difference_in_changes_between_members_as_percent_of_their_mean_size": 0.0}}}, {"quantity": "O 1s binding energy from the clean face's vacuum level, in eV", "methods_and_checks": ["Plane-wave PAW DFT in VASP 6.6.1, as the difference of total energies with and without a core hole, corrected on a surface for the hole's periodic images. Each functional takes the same structure, which r²SCAN+rVV10 in our DFT code relaxed, mostly from a learned potential's proposal. Each element's binding energies are tied to one measured line, so the functionals' agreement on their size shows little, and it's their changes between members that test them. The runs have a frozen core, and on our test molecules r²SCAN's 2p shifts of Al, Si, P and S were on average 6 to 7% larger than all-electron PySCF's, by up to 0.6 eV, and some metals' were off by as large a share or more. A small shift whose initial- and final-state parts nearly cancel can be off by a larger one. A member with unlike atoms of an element gives the sort that its note names. Unless the quantity names an element, that atom can be of another element from one member to the next, as the one that binds comes first. Outside metals each face has its own zero, its vacuum level, so a change of binding energy between faces includes that of their potentials, and spectra wouldn't show it as it stands. Members can differ in their site and coverage, and their own records have the known errors."], "members": [{"member": "Si(100)-(2×1), with one Cl on each dimer atom", "note": "1s of O in C4H10AlO, bonded to C and Al; its sort is unchecked against measurements", "r²SCAN": 536.24, "HSE06": 536.22, "PBEsol": 536.33}, {"member": "Si₀.₅Ge₀.₅(100)-(2×1), with one Cl on each dimer atom", "note": "1s of O in C4H10AlO, bonded to C and Al; its sort is unchecked against measurements", "r²SCAN": 536.32, "HSE06": 536.29, "PBEsol": 536.4}], "agreement": {"margin": 0.1, "all methods": {"on_each_member's_sign": {"agree": 2, "disagree": 0}, "on_each_pair's_order": {"agree": 0, "disagree": 0, "too_close_to_tell": 1}}, "HSE06 against r²SCAN": {"on_each_member's_sign": {"agree": 2, "disagree": 0}, "on_each_pair's_order": {"agree": 0, "disagree": 0, "too_close_to_tell": 1}, "mean_difference": -0.025, "mean_absolute_difference_as_percent_of_the_mean_size": 0.0, "mean_absolute_difference_in_changes_between_members_as_percent_of_their_mean_size": null}, "PBEsol against r²SCAN": {"on_each_member's_sign": {"agree": 2, "disagree": 0}, "on_each_pair's_order": {"agree": 0, "disagree": 0, "too_close_to_tell": 1}, "mean_difference": 0.085, "mean_absolute_difference_as_percent_of_the_mean_size": 0.0, "mean_absolute_difference_in_changes_between_members_as_percent_of_their_mean_size": null}}}, {"quantity": "shift from free AlMe2(OiPr)'s O bonded to C and Al, in eV", "methods_and_checks": ["Plane-wave PAW DFT in VASP 6.6.1, as the difference of total energies with and without a core hole, corrected on a surface for the hole's periodic images. Each functional takes the same structure, which r²SCAN+rVV10 in our DFT code relaxed, mostly from a learned potential's proposal. Each element's binding energies are tied to one measured line, so the functionals' agreement on their size shows little, and it's their changes between members that test them. The runs have a frozen core, and on our test molecules r²SCAN's 2p shifts of Al, Si, P and S were on average 6 to 7% larger than all-electron PySCF's, by up to 0.6 eV, and some metals' were off by as large a share or more. A small shift whose initial- and final-state parts nearly cancel can be off by a larger one. A member with unlike atoms of an element gives the sort that its note names. Unless the quantity names an element, that atom can be of another element from one member to the next, as the one that binds comes first. Outside metals each face has its own zero, its vacuum level, so a change of binding energy between faces includes that of their potentials, and spectra wouldn't show it as it stands. Members can differ in their site and coverage, and their own records have the known errors."], "members": [{"member": "Si(100)-(2×1), with one Cl on each dimer atom", "note": "1s of O in C4H10AlO, bonded to C and Al; counted from free AlMe2(OiPr)'s O bonded to C and Al; its sort is unchecked against measurements", "r²SCAN": -0.56, "HSE06": -0.53, "PBEsol": -0.59}, {"member": "Si₀.₅Ge₀.₅(100)-(2×1), with one Cl on each dimer atom", "note": "1s of O in C4H10AlO, bonded to C and Al; counted from free AlMe2(OiPr)'s O bonded to C and Al; its sort is unchecked against measurements", "r²SCAN": -0.47, "HSE06": -0.46, "PBEsol": -0.52}], "agreement": {"margin": 0.1, "all methods": {"on_each_member's_sign": {"agree": 2, "disagree": 0}, "on_each_pair's_order": {"agree": 0, "disagree": 0, "too_close_to_tell": 1}}, "HSE06 against r²SCAN": {"on_each_member's_sign": {"agree": 2, "disagree": 0}, "on_each_pair's_order": {"agree": 0, "disagree": 0, "too_close_to_tell": 1}, "mean_difference": 0.02, "mean_absolute_difference_as_percent_of_the_mean_size": 3.9, "mean_absolute_difference_in_changes_between_members_as_percent_of_their_mean_size": null}, "PBEsol against r²SCAN": {"on_each_member's_sign": {"agree": 2, "disagree": 0}, "on_each_pair's_order": {"agree": 0, "disagree": 0, "too_close_to_tell": 1}, "mean_difference": -0.04, "mean_absolute_difference_as_percent_of_the_mean_size": 7.8, "mean_absolute_difference_in_changes_between_members_as_percent_of_their_mean_size": null}}}, {"quantity": "shift from free AlMe2(OiPr)'s C bonded to H, O and 2 C, in eV", "methods_and_checks": ["Plane-wave PAW DFT in VASP 6.6.1, as the difference of total energies with and without a core hole, corrected on a surface for the hole's periodic images. Each functional takes the same structure, which r²SCAN+rVV10 in our DFT code relaxed, mostly from a learned potential's proposal. Each element's binding energies are tied to one measured line, so the functionals' agreement on their size shows little, and it's their changes between members that test them. The runs have a frozen core, and on our test molecules r²SCAN's 2p shifts of Al, Si, P and S were on average 6 to 7% larger than all-electron PySCF's, by up to 0.6 eV, and some metals' were off by as large a share or more. A small shift whose initial- and final-state parts nearly cancel can be off by a larger one. A member with unlike atoms of an element gives the sort that its note names. Unless the quantity names an element, that atom can be of another element from one member to the next, as the one that binds comes first. Outside metals each face has its own zero, its vacuum level, so a change of binding energy between faces includes that of their potentials, and spectra wouldn't show it as it stands. Members can differ in their site and coverage, and their own records have the known errors."], "members": [{"member": "Si(100)-(2×1), with one Cl on each dimer atom", "note": "1s of C in C4H10AlO, bonded to H, O and 2 C; counted from free AlMe2(OiPr)'s C bonded to H, O and 2 C; its sort is unchecked against measurements", "r²SCAN": -0.75, "HSE06": -0.73, "PBEsol": -0.78}, {"member": "Si₀.₅Ge₀.₅(100)-(2×1), with one Cl on each dimer atom", "note": "1s of C in C4H10AlO, bonded to H, O and 2 C; counted from free AlMe2(OiPr)'s C bonded to H, O and 2 C; its sort is unchecked against measurements", "r²SCAN": -0.68, "HSE06": -0.67, "PBEsol": -0.72}], "agreement": {"margin": 0.1, "all methods": {"on_each_member's_sign": {"agree": 2, "disagree": 0}, "on_each_pair's_order": {"agree": 0, "disagree": 0, "too_close_to_tell": 1}}, "HSE06 against r²SCAN": {"on_each_member's_sign": {"agree": 2, "disagree": 0}, "on_each_pair's_order": {"agree": 0, "disagree": 0, "too_close_to_tell": 1}, "mean_difference": 0.015, "mean_absolute_difference_as_percent_of_the_mean_size": 2.1, "mean_absolute_difference_in_changes_between_members_as_percent_of_their_mean_size": null}, "PBEsol against r²SCAN": {"on_each_member's_sign": {"agree": 2, "disagree": 0}, "on_each_pair's_order": {"agree": 0, "disagree": 0, "too_close_to_tell": 1}, "mean_difference": -0.035, "mean_absolute_difference_as_percent_of_the_mean_size": 4.9, "mean_absolute_difference_in_changes_between_members_as_percent_of_their_mean_size": null}}}, {"quantity": "shift from free AlMe2(OiPr)'s C bonded to 3 H and C, in eV", "methods_and_checks": ["Plane-wave PAW DFT in VASP 6.6.1, as the difference of total energies with and without a core hole, corrected on a surface for the hole's periodic images. Each functional takes the same structure, which r²SCAN+rVV10 in our DFT code relaxed, mostly from a learned potential's proposal. Each element's binding energies are tied to one measured line, so the functionals' agreement on their size shows little, and it's their changes between members that test them. The runs have a frozen core, and on our test molecules r²SCAN's 2p shifts of Al, Si, P and S were on average 6 to 7% larger than all-electron PySCF's, by up to 0.6 eV, and some metals' were off by as large a share or more. A small shift whose initial- and final-state parts nearly cancel can be off by a larger one. A member with unlike atoms of an element gives the sort that its note names. Unless the quantity names an element, that atom can be of another element from one member to the next, as the one that binds comes first. Outside metals each face has its own zero, its vacuum level, so a change of binding energy between faces includes that of their potentials, and spectra wouldn't show it as it stands. Members can differ in their site and coverage, and their own records have the known errors."], "members": [{"member": "Si(100)-(2×1), with one Cl on each dimer atom", "note": "1s of C in C4H10AlO, bonded to 3 H and C; counted from free AlMe2(OiPr)'s C bonded to 3 H and C; its sort is unchecked against measurements", "r²SCAN": -0.86, "HSE06": -0.84, "PBEsol": -0.88}, {"member": "Si₀.₅Ge₀.₅(100)-(2×1), with one Cl on each dimer atom", "note": "1s of C in C4H10AlO, bonded to 3 H and C; counted from free AlMe2(OiPr)'s C bonded to 3 H and C; its sort is unchecked against measurements", "r²SCAN": -0.79, "HSE06": -0.78, "PBEsol": -0.82}], "agreement": {"margin": 0.1, "all methods": {"on_each_member's_sign": {"agree": 2, "disagree": 0}, "on_each_pair's_order": {"agree": 0, "disagree": 0, "too_close_to_tell": 1}}, "HSE06 against r²SCAN": {"on_each_member's_sign": {"agree": 2, "disagree": 0}, "on_each_pair's_order": {"agree": 0, "disagree": 0, "too_close_to_tell": 1}, "mean_difference": 0.015, "mean_absolute_difference_as_percent_of_the_mean_size": 1.8, "mean_absolute_difference_in_changes_between_members_as_percent_of_their_mean_size": null}, "PBEsol against r²SCAN": {"on_each_member's_sign": {"agree": 2, "disagree": 0}, "on_each_pair's_order": {"agree": 0, "disagree": 0, "too_close_to_tell": 1}, "mean_difference": -0.025, "mean_absolute_difference_as_percent_of_the_mean_size": 3.0, "mean_absolute_difference_in_changes_between_members_as_percent_of_their_mean_size": null}}}, {"quantity": "shift from the substrate's own line, of a surface atom that the species has changed, in eV", "methods_and_checks": ["Plane-wave PAW DFT in VASP 6.6.1, as the difference of total energies with and without a core hole, corrected on a surface for the hole's periodic images. Each functional takes the same structure, which r²SCAN+rVV10 in our DFT code relaxed, mostly from a learned potential's proposal. Each element's binding energies are tied to one measured line, so the functionals' agreement on their size shows little, and it's their changes between members that test them. The runs have a frozen core, and on our test molecules r²SCAN's 2p shifts of Al, Si, P and S were on average 6 to 7% larger than all-electron PySCF's, by up to 0.6 eV, and some metals' were off by as large a share or more. A small shift whose initial- and final-state parts nearly cancel can be off by a larger one. A member with unlike atoms of an element gives the sort that its note names. Unless the quantity names an element, that atom can be of another element from one member to the next, as the one that binds comes first. Outside metals each face has its own zero, its vacuum level, so a change of binding energy between faces includes that of their potentials, and spectra wouldn't show it as it stands. Members can differ in their site and coverage, and their own records have the known errors."], "members": [{"member": "Si(100)-(2×1), with one Cl on each dimer atom", "note": "2p3/2 of surface Si bonded to 3 Si, and to C of the species; its sort is unchecked against measurements", "r²SCAN": 0.19, "HSE06": 0.19, "PBEsol": 0.16}, {"member": "Si₀.₅Ge₀.₅(100)-(2×1), with one Cl on each dimer atom", "note": "3d5/2 of surface Ge bonded to 3 Si, and to C of the species; its sort is unchecked against measurements", "r²SCAN": 0.07, "HSE06": 0.08, "PBEsol": 0.07}], "agreement": {"margin": 0.1, "all methods": {"on_each_member's_sign": {"agree": 1, "disagree": 0, "too_close_to_tell": 1}, "on_each_pair's_order": {"agree": 0, "disagree": 0, "too_close_to_tell": 1}}, "HSE06 against r²SCAN": {"on_each_member's_sign": {"agree": 1, "disagree": 0, "too_close_to_tell": 1}, "on_each_pair's_order": {"agree": 1, "disagree": 0}, "mean_difference": 0.005, "mean_absolute_difference_as_percent_of_the_mean_size": 3.8, "mean_absolute_difference_in_changes_between_members_as_percent_of_their_mean_size": 8.3}, "PBEsol against r²SCAN": {"on_each_member's_sign": {"agree": 1, "disagree": 0, "too_close_to_tell": 1}, "on_each_pair's_order": {"agree": 0, "disagree": 0, "too_close_to_tell": 1}, "mean_difference": -0.015, "mean_absolute_difference_as_percent_of_the_mean_size": 11.5, "mean_absolute_difference_in_changes_between_members_as_percent_of_their_mean_size": 25.0}}}]}